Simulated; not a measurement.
{"material": "amorphous SiO₂/largely crystalline HfO₂ with an oxide layer of 75% La and 25% B", "family": "dipole layers between amorphous silica and largely crystalline hafnia", "design": {"dopant": "B", "codopant": "La", "share": 75}, "added_cations_1e14_per_cm2": {"B": 1.81, "La": 5.44}, "method": "Learned potentials made this structure. NEP89 quenched the two films, and PET-MAD relaxed them, and then, with every mass set to 25 u, melted the middle of the stack at 5000 K, held it at 3200 K for 4.5 ps, cooled it to 1400 K in 9 ps and then to 100 K, and relaxed it. r²SCAN at 500 eV (PAW, Γ point, dipole correction) then relaxed it for up to 12 steps, towards 0.12 eV/Å. Atoms tagged 0 stayed where the potentials put them, and those tagged 2 moved as one body. The undoped stacks' and crystalline oxides' values were calculated beforehand in the DFT code, with the same PAW files. A threshold shift is the vacuum step of a blank, which is the same stack with a layer of HfO₂, less this stack's.", "check_against_measurements": "This method missed its check: for six elements, differences between mean shifts were 0.32 V off, where 0.25 was allowed and predicting no change gives 0.44. That supports a large change's direction, and not its size. The other quantities are unchecked.", "limits": "There is no silicon channel, gate metal or fixed charge, and the layer was put at the interface by hand. The potentials have no explicit long-range electrostatics. PET-MAD's energies favour large dipoles more than r²SCAN's do, so it probably exaggerates differences between layers. The slab's free faces can set its gap. The melt's height is fixed by an assumed volume for each oxide, which the added thickness mostly repeats.", "note": "This is one small glass. Its step scatters from glass to glass by 0.6 to 1.2 V, depending on the layer, so only the mean of many is a prediction. A state's shares are as the DFT code divides it among the atoms, and another division would give other shares.", "zero_of_the_shifts": "The blank only adds HfO₂ to HfO₂, which should shift nothing, yet its vacuum step lies 0.26 ± 0.05 V from that of the stack with no layer, for an unknown cause. So the zero of these shifts is unsure by about that much, and those from the blank were mostly more negative than the measured ones.", "threshold_shift_of_all_cells_V": {"mean": -0.609, "standard_error": 0.068, "cells": 127, "mean_from_the_stack_with_no_layer": -0.345}, "r2SCAN": {"vacuum_step_hafnia_less_silica_eV": -1.049, "slab_gap_eV": 4.175, "highest_filled_state_shares": {"Si": 0.0, "O": 0.94, "Hf": 0.05, "La": 0.0, "B": 0.0}, "lowest_empty_state_shares": {"Si": 0.0, "O": 0.4, "Hf": 0.58, "La": 0.01, "B": 0.0}, "threshold_shift_V": -0.972, "largest_force_left_eV_per_angstrom": 0.12, "dopants": {"B": {"effective_coordination_number": 3.36, "oxygen_bond_angstrom": 1.42, "share_of_its_oxygens_on_Si": 0.57, "share_of_its_oxygens_on_Hf": 0.29}, "La": {"effective_coordination_number": 5.83, "oxygen_bond_angstrom": 2.445, "share_of_its_oxygens_on_Si": 0.55, "share_of_its_oxygens_on_Hf": 0.58}}, "Si_O_Si_bridges": 39, "oxygens_on_one_Si": 18, "O_O_bonds": 0}, "structure_from_the_learned_potentials": {"cell_angstrom": [10.5, 10.5, 29.0], "elements": "Si O Si O Si O Si Si O O O Si O Si O O O Si O O O O Si O Si O O O O Si O O O O O O Si Si Si Si Si O O O O O Si O O O O O O O O O Si O O O Si Si O O O Si O Si O O Si Si O O Hf Hf O O Hf O Hf O O O O Hf Hf O Hf O Hf O O Hf O O O O O Hf O Hf O O O O Hf O O O O Hf O O Hf O O Hf Hf O O Hf O Hf Hf O Hf O O O Hf O O O Hf O O O O O O Hf Hf O La O B O O O La O B La La O O O La O O La O O", "tags": "01010000111111011111110110011001001011101000011110000010000101001101001012122112212112211222111221112121111122121111221112221212122122122212122211111111111111111111", "positions_angstrom": [[3.743, 9.258, 7.126], [3.887, 8.049, 13.337], [0.996, 9.025, 6.284], [1.728, 10.002, 10.193], [5.669, 6.847, 7.292], [3.729, 0.395, 7.34], [1.188, 6.043, 5.965], [9.689, 3.949, 5.734], [9.143, 6.228, 17.863], [8.992, 1.229, 13.183], [10.029, 2.904, 11.482], [8.716, 0.439, 8.939], [0.4, 7.776, 9.854], [0.402, 4.256, 11.365], [6.398, 7.084, 8.717], [5.721, 7.845, 11.41], [0.106, 4.603, 15.452], [5.504, 8.151, 13.003], [0.15, 4.708, 9.837], [8.826, 9.291, 8.806], [4.582, 3.592, 11.728], [10.464, 5.176, 12.616], [3.985, 4.706, 6.086], [7.336, 2.742, 11.774], [1.957, 0.464, 11.464], [5.349, 4.508, 5.161], [6.988, 3.467, 6.994], [8.754, 0.865, 10.487], [9.932, 6.86, 14.399], [10.188, 5.199, 8.399], [9.614, 4.097, 7.361], [0.579, 0.603, 12.29], [8.946, 6.193, 8.684], [3.477, 3.138, 6.325], [7.372, 4.529, 16.686], [4.702, 2.614, 8.407], [9.859, 5.265, 14.125], [7.716, 6.03, 17.1], [3.06, 3.108, 11.971], [4.295, 1.884, 7.022], [8.727, 1.957, 11.715], [2.595, 9.152, 5.977], [4.532, 5.652, 7.337], [8.241, 4.316, 5.028], [0.747, 9.041, 7.895], [2.007, 4.226, 11.462], [0.365, 8.075, 14.909], [8.182, 7.614, 10.616], [9.843, 9.053, 15.683], [8.18, 1.117, 5.99], [0.695, 7.567, 5.618], [9.844, 1.242, 8.0], [0.072, 10.287, 5.796], [0.232, 5.026, 5.148], [1.275, 8.645, 13.672], [2.716, 5.594, 5.561], [6.854, 4.629, 5.843], [5.634, 1.477, 6.21], [7.288, 1.22, 8.401], [6.01, 6.908, 13.978], [9.772, 1.103, 6.348], [9.272, 7.754, 9.426], [5.046, 8.304, 6.789], [3.22, 8.6, 8.519], [6.56, 5.461, 10.874], [6.677, 6.982, 10.385], [6.85, 6.189, 6.353], [1.63, 8.766, 9.188], [0.929, 5.877, 7.576], [10.278, 2.436, 5.55], [2.802, 9.202, 13.605], [7.044, 1.832, 6.905], [0.709, 2.459, 16.89], [3.07, 3.019, 21.959], [5.795, 1.106, 18.29], [1.821, 6.511, 23.545], [5.924, 4.766, 23.969], [7.379, 7.088, 15.921], [2.977, 9.987, 19.717], [0.674, 4.762, 23.972], [1.822, 3.014, 23.545], [9.507, 1.415, 20.396], [8.319, 3.013, 21.959], [1.355, 6.092, 18.576], [9.155, 8.218, 20.174], [9.733, 8.261, 22.441], [7.071, 3.014, 23.546], [5.252, 5.796, 15.905], [3.21, 2.838, 19.734], [0.677, 8.262, 23.966], [4.484, 8.266, 22.441], [5.598, 10.015, 22.156], [3.84, 4.764, 20.123], [5.138, 4.028, 16.877], [1.441, 3.482, 19.064], [0.676, 1.264, 23.968], [8.318, 6.517, 21.959], [2.013, 9.738, 17.793], [3.128, 9.939, 15.036], [5.522, 8.136, 18.494], [3.117, 4.767, 23.917], [8.32, 6.188, 19.928], [0.347, 6.51, 22.156], [6.226, 3.087, 18.453], [2.815, 2.785, 13.517], [1.812, 8.346, 20.021], [8.416, 10.186, 19.848], [6.992, 9.481, 18.578], [0.349, 3.014, 22.155], [3.068, 10.013, 21.958], [9.763, 10.435, 18.366], [9.734, 4.762, 22.442], [9.523, 4.72, 20.341], [7.035, 1.197, 19.9], [0.226, 1.744, 18.75], [0.364, 1.378, 14.59], [8.368, 1.267, 23.917], [1.82, 10.012, 23.542], [3.208, 8.679, 16.623], [6.247, 9.458, 13.544], [2.655, 1.829, 11.007], [9.734, 1.264, 22.441], [5.926, 1.264, 23.971], [7.07, 6.515, 23.544], [7.85, 3.126, 19.867], [3.118, 8.264, 23.916], [2.851, 6.596, 19.786], [3.118, 1.266, 23.91], [3.996, 2.248, 17.861], [8.365, 4.765, 23.914], [4.484, 4.765, 22.442], [6.96, 4.843, 20.275], [8.369, 8.264, 23.917], [8.318, 10.015, 21.96], [1.195, 4.533, 17.28], [5.598, 3.014, 22.157], [3.069, 6.514, 21.959], [5.927, 8.267, 23.968], [3.713, 7.219, 18.025], [0.345, 10.013, 22.155], [6.768, 6.569, 18.386], [4.486, 1.264, 22.44], [7.072, 10.014, 23.546], [5.597, 6.516, 22.154], [6.059, 3.431, 9.887], [5.334, 8.213, 16.181], [5.898, 6.957, 15.495], [8.435, 4.478, 14.118], [4.353, 1.14, 20.259], [3.026, 10.267, 12.442], [7.471, 9.569, 15.434], [4.489, 8.218, 20.256], [10.393, 1.054, 13.401], [8.884, 2.718, 15.923], [6.135, 4.414, 13.452], [1.53, 7.634, 16.026], [1.836, 1.115, 19.841], [4.439, 9.896, 18.076], [0.169, 8.236, 18.125], [6.988, 0.975, 16.65], [2.984, 4.295, 16.67], [2.613, 1.916, 15.486], [5.284, 3.057, 15.251], [9.098, 2.938, 18.28]]}, "structure_after_r2SCAN": {"cell_angstrom": [10.5, 10.5, 29.0], "elements": "Si O Si O Si O Si Si O O O Si O Si O O O Si O O O O Si O Si O O O O Si O O O O O O Si Si Si Si Si O O O O O Si O O O O O O O O O Si O O O Si Si O O O Si O Si O O Si Si O O Hf Hf O O Hf O Hf O O O O Hf Hf O Hf O Hf O O Hf O O O O O Hf O Hf O O O O Hf O O O O Hf O O Hf O O Hf Hf O O Hf O Hf Hf O Hf O O O Hf O O O Hf O O O O O O Hf Hf O La O B O O O La O B La La O O O La O O La O O", "tags": "01010000111111011111110110011001001011101000011110000010000101001101001012122112212112211222111221112121111122121111221112221212122122122212122211111111111111111111", "positions_angstrom": [[3.743, 9.258, 7.126], [4.122, 7.643, 13.441], [0.996, 9.025, 6.284], [1.775, 9.991, 10.104], [5.669, 6.847, 7.292], [3.729, 0.395, 7.34], [1.188, 6.043, 5.965], [9.689, 3.949, 5.734], [9.58, 5.693, 17.638], [9.325, 1.01, 13.068], [10.184, 2.668, 11.204], [8.723, 0.364, 8.884], [0.41, 7.763, 9.837], [0.639, 3.969, 11.181], [6.398, 7.084, 8.717], [5.741, 7.567, 11.367], [0.542, 4.132, 15.369], [5.706, 7.813, 12.973], [0.188, 4.717, 9.827], [8.807, 9.224, 8.682], [4.802, 3.516, 11.762], [10.969, 4.719, 12.59], [3.985, 4.706, 6.086], [7.535, 2.52, 11.781], [2.324, 0.244, 11.402], [5.349, 4.508, 5.161], [6.988, 3.467, 6.994], [8.816, 0.633, 10.453], [10.287, 6.386, 14.306], [10.188, 5.199, 8.399], [9.614, 4.097, 7.361], [1.001, 0.559, 12.248], [8.946, 6.193, 8.684], [3.477, 3.138, 6.325], [7.74, 4.024, 16.524], [4.702, 2.614, 8.407], [10.289, 4.786, 14.059], [8.134, 5.523, 16.912], [3.312, 2.901, 11.868], [4.295, 1.884, 7.022], [8.928, 1.75, 11.642], [2.595, 9.152, 5.977], [4.532, 5.652, 7.337], [8.241, 4.316, 5.028], [0.747, 9.041, 7.895], [2.227, 3.78, 11.03], [0.707, 7.616, 14.782], [8.211, 7.619, 10.6], [10.205, 8.558, 15.608], [8.18, 1.117, 5.99], [0.695, 7.567, 5.618], [9.844, 1.242, 8.0], [0.072, 10.287, 5.796], [0.232, 5.026, 5.148], [1.489, 8.278, 13.505], [2.716, 5.594, 5.561], [6.854, 4.629, 5.843], [5.634, 1.477, 6.21], [7.288, 1.22, 8.401], [6.356, 6.551, 13.823], [9.772, 1.103, 6.348], [9.285, 7.742, 9.399], [5.046, 8.304, 6.789], [3.22, 8.6, 8.519], [6.829, 5.293, 10.693], [6.774, 6.847, 10.325], [6.85, 6.189, 6.353], [1.643, 8.726, 9.163], [0.929, 5.877, 7.576], [10.278, 2.436, 5.55], [3.018, 8.817, 13.497], [7.044, 1.832, 6.905], [1.216, 1.963, 16.757], [3.6, 2.465, 21.75], [6.245, 0.588, 18.126], [2.352, 5.957, 23.336], [6.455, 4.212, 23.76], [7.771, 6.574, 15.731], [3.459, 9.448, 19.532], [1.205, 4.208, 23.763], [2.352, 2.46, 23.336], [10.001, 0.864, 20.2], [8.85, 2.459, 21.75], [1.779, 5.576, 18.47], [9.633, 7.676, 19.963], [10.263, 7.707, 22.232], [7.602, 2.46, 23.337], [5.65, 5.297, 15.683], [3.675, 2.308, 19.541], [1.207, 7.708, 23.757], [5.014, 7.712, 22.232], [6.129, 9.461, 21.947], [4.318, 4.231, 19.886], [5.541, 3.543, 16.768], [1.886, 2.944, 18.956], [1.207, 0.71, 23.759], [8.849, 5.963, 21.75], [2.469, 9.211, 17.644], [3.339, 9.604, 14.9], [5.964, 7.63, 18.27], [3.648, 4.213, 23.708], [8.796, 5.644, 19.728], [0.878, 5.956, 21.947], [6.664, 2.559, 18.299], [2.899, 2.648, 13.387], [2.3, 7.815, 19.872], [8.886, 9.643, 19.64], [7.452, 8.948, 18.376], [0.88, 2.46, 21.946], [3.598, 9.459, 21.749], [10.225, 9.9, 18.179], [10.264, 4.208, 22.233], [10.001, 4.18, 20.119], [7.525, 0.662, 19.704], [0.718, 1.183, 18.572], [0.608, 0.893, 14.586], [8.899, 0.713, 23.708], [2.35, 9.458, 23.334], [3.633, 8.212, 16.402], [6.452, 9.124, 13.483], [3.256, 1.487, 11.021], [10.264, 0.71, 22.232], [6.456, 0.71, 23.762], [7.6, 5.961, 23.335], [8.33, 2.586, 19.681], [3.649, 7.71, 23.707], [3.33, 6.077, 19.592], [3.648, 0.712, 23.702], [4.445, 1.739, 17.662], [8.896, 4.211, 23.705], [5.014, 4.211, 22.233], [7.439, 4.306, 20.081], [8.899, 7.71, 23.708], [8.848, 9.461, 21.751], [1.602, 4.023, 17.199], [6.128, 2.46, 21.948], [3.599, 5.96, 21.75], [6.457, 7.713, 23.759], [4.114, 6.752, 17.824], [0.876, 9.459, 21.946], [7.2, 6.049, 18.202], [5.016, 0.71, 22.231], [7.602, 9.46, 23.337], [6.128, 5.962, 21.945], [6.183, 3.254, 9.884], [5.741, 7.722, 16.02], [6.289, 6.492, 15.33], [8.873, 4.003, 14.013], [4.853, 0.604, 20.047], [3.289, 9.754, 12.238], [7.868, 9.084, 15.272], [4.992, 7.678, 20.052], [10.71, 0.797, 13.331], [9.306, 2.204, 15.768], [6.487, 4.074, 13.459], [1.944, 7.182, 15.812], [2.326, 0.576, 19.667], [4.896, 9.396, 17.867], [0.642, 7.708, 17.966], [7.431, 0.483, 16.469], [3.406, 3.85, 16.606], [3.037, 1.558, 15.299], [5.594, 2.6, 15.113], [9.573, 2.396, 18.096]]}, "run_times": ["melt and quench of 2 cells with the learned potential PET-MAD, 64 runs (164 atoms): 2,073 to 5,187 s each on 4 vCPUs (AMD EPYC, Intel Xeon).", "r²SCAN relaxation, 127 runs (164 atoms): 141 to 1,256 s each on 16 vCPUs (AMD EPYC, Intel Xeon).", "HSE06 single point, 4 runs (164 atoms): 614 to 1,033 s each on 16 vCPUs (Intel Xeon)."]}